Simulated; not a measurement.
{"formula": "MgZn2Al", "space_group": "Cmcm", "property": "relaxed structure and formation energy", "method": {"name": "r²SCAN", "program": "dft", "known_error": "On alloys and other crystals with few anions or none in our tests, it missed measured formation enthalpies by 0.05 eV per atom and volumes by 1.5% on average. Its competing phases and elements may have used any of our builds. Put on one zero, their energies agreed within 0.13 meV per atom in nine of ten, but about one magnetic run in fifty ended in another state."}, "notes": ["A learned potential took the relaxation's first steps, and DFT finished it. No distortion of lower symmetry was looked for, except any that an order of spins or orbitals brings, so the crystal may be unstable against one.", "The hull is built from a list of measured and predicted phases of these elements, in the same method. Most of those were relaxed by a learned potential and then loosely by DFT, which in a few left the potential's cell as it was.", "The states at the Fermi level are averaged over about 0.1 eV.", "The formation energy is relative to hcp Mg, hcp Zn and fcc Al.", "Our list of phases has no other structure of this formula, so none was compared."], "structure": {"cell": {"a": 4.146, "b": 9.8, "c": 6.715}, "sites": [["Mg", "4c", 0, 0.0731, 0.25], ["Zn", "8f", 0, 0.3764, 0.0587], ["Al", "4c", 0, 0.7819, 0.25]], "relaxed_in": "r²SCAN", "before_relaxation": {"source": "a calculated one from the Alexandria database", "space_group": "Cmcm", "cell": {"a": 4.161, "b": 10.026, "c": 6.779}, "sites": [["Mg", "4c", 0, 0.0705, 0.25], ["Zn", "8f", 0, 0.3768, 0.0571], ["Al", "4c", 0, 0.7802, 0.25]]}}, "values": {"formation_energy_eV_per_atom": -0.025, "energy_above_hull_meV_per_atom": 99, "cohesive_energy_eV_per_atom": 2.09, "band_gap_eV": 0.0, "states_at_fermi_level_per_eV_per_atom": 0.18, "unenhanced_sommerfeld_coefficient_mJ_per_K2_per_mol_of_atoms": 0.43, "density_g_per_cm3": 4.43, "volume_Å3_per_atom": 17.05, "magnetic_order": "none", "dimensions_of_bonding": 3, "is_polar": false, "nearest_neighbours_Å": {"Zn–Zn": 2.55, "Zn–Al": 2.59, "Mg–Al": 2.85}, "neighbours": {"Mg": "3 Al (1 at 2.85 and 2 at 2.91 Å), 10 Zn (4 at 2.97, 4 at 3.11 and 2 at 3.24 Å) and 2 Mg at 3.65 Å [2 more Al at 3.65 Å]", "Zn": "2 Zn at 2.55 and 2.57 Å, 3 Al (1 at 2.59 and 2 at 2.61 Å) and 5 Mg (2 at 2.97, 2 at 3.11 and 1 at 3.24 Å)", "Al": "6 Zn (2 at 2.59 and 4 at 2.61 Å) and 3 Mg (1 at 2.85 and 2 at 2.91 Å)"}, "shortest_distances_of_other_pairs_Å": {"Al–Al": 3.99}, "lowest_mixture_of_other_formulas": [{"formula": "MgZn2", "space_group": "P6_3/mmc", "share_of_atoms": 0.75, "formation_energy_eV_per_atom": -0.165, "structure_is_from": "the Materials Project"}, {"formula": "Al", "share_of_atoms": 0.25}], "energy_above_that_mixture_meV_per_atom": 99}, "notes_on_the_results": {"notes": ["No lower state came from starting with parallel spins."]}, "run_times": {"relaxation_and_ground_state": ["The learned potential PET-MAD, first guess at the structure, which DFT may not use (8 atoms): 12 s on 4 vCPUs (Intel Xeon).", "r²SCAN single point, 5 runs (8 atoms): from 10 s (240 k-points, light settings) to 21 s (750 k-points) on 4 vCPUs (Intel Xeon), summing to 68 s.", "r²SCAN relaxation, 2 runs (8 atoms): 7 s (300 k-points, 6 steps) and 12 s (750 k-points, 5 steps) on 16 vCPUs (Intel Xeon).", "r²SCAN single point with band energies (8 atoms, 320 k-points, bands at 286 k-points): 9 s on 16 vCPUs (Intel Xeon).", "Together these used 13 vCPU-minutes."]}}